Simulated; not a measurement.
{"formula": "HfVGe", "space_group": "P4/nmm", "property": "phonon-limited electrical resistivity", "method": {"name": "An attempt at harmonic phonons and their coupling to the electrons by linear response in r²SCAN, without spin–orbit coupling, and then at the Boltzmann equation, whose result our own script scales to the converged plasma energy", "program": "dft", "known_error": "In our tests it gave 0.35 to 1.6 times the measured resistivities of 37 compounds, and typically 0.85 times."}, "caution": "Some of these results are doubtful; see the notes after them.", "values": {"resistivity_300K_microohm_cm": null}, "structure": {"origin_choice": 2, "cell": {"a": 3.691, "c": 7.26}, "sites": [["Hf", "2c", 0.25, 0.25, 0.3622], ["V", "2a", 0.75, 0.25, 0], ["Ge", "2c", 0.25, 0.25, 0.7496]], "relaxed_in": "r²SCAN", "starting_structure": "a calculated one from the Open Quantum Materials Database"}, "ground_state": {"method": "r²SCAN", "program": "dft", "energy_above_hull_meV_per_atom": 0, "magnetic_order": "antiferromagnetic", "kind_of_order_is_decided_in_this_method": false}, "notes_on_the_results": {"notes": ["No value is given. The ground state has moments, which a run in PBEsol didn't keep, and this calculation is of the crystal without them.", "The run's numbers follow all the same. They may be far off.", "The DFT code relaxed the crystal again in r²SCAN, where its volume is 0.5% smaller. Linear response gave its harmonic phonons and their coupling to the electrons, on a mesh that stands for a supercell 11 Å wide. The electrons' smearing of 0.4 eV, with which the phonons were calculated, can hide a weak charge-density wave. For the sums over the Fermi surface, the phonons and their coupling were interpolated onto a much denser mesh.", "By the Boltzmann equation, phonons give a perfect crystal 15.8 μΩ cm at 300 K, as the inverse of its mean conductivity. It is 12.8 in the plane of a and b, and 29.5 along c.", "Carriers, in r²SCAN: a plasma energy of 3.85 eV, 0.36 states per eV per atom at the Fermi level, and a root mean square speed of 0.51 × 10⁶ m/s. The plasma energy is a root mean square over directions. It is 4.30 in the plane of a and b, and 2.75 along c. The density of states is averaged over much less than 0.1 eV, and a mean over that range differs from it.", "Scattering: λ = 0.20, and λ_tr = 0.22 with each collision counted by how much it turns the current. Half of λ_tr comes from phonons under 23.8 meV. The lifetime, by Drude's formula, is 20.8 fs.", "In μΩ cm, the resistivity is 1207 λ_tr over the square of the plasma energy in eV, times 0.92 for how fully 300 K excites the phonons, and times 0.99 for the rest: the current favours the states that scatter least, and the bands change within kT of the Fermi level. With only the temperature and the phonons' excitation changed, as in Ziman's formula, it rises by 0.390% per K at 300 K, and falls to 1.8 μΩ cm at 77 K, where that formula errs high. Half of the resistivity at 77 K comes from phonons under 16.0 meV.", "The mean free path, weighted by the current, is 11.1 nm. A square wire 8 nm wide along a, the best of three directions at right angles, would have 31.5 μΩ cm, if its walls scatter every electron diffusely. Wires in other directions may differ: in our two tests on cubic metals, they gave up to 7% more in NiAl, and about twice as much in ReO₃.", "By Drude's formula, the resistivity is scaled from the plasma energy on the Fermi surface's mesh to the converged one. The mean free path isn't scaled, and its change with the mesh isn't given. With an eighth of the points on the mesh for the Fermi surface, the resistivity comes out 3% lower, and changes by up to 3% along single directions, and the wire's differs by 2%. The full mesh's density of states is within 3% of the converged one. The phonons' own mesh wasn't refined. At q = (0.5, 0, 0), q = (0.5, 0, 0.5), q = (0.5, 0.5, 0) and q = (0.5, 0.5, 0.5) in the reciprocal axes of the cell that is given, where a distortion would double the primitive cell, the phonons are merely interpolated, so an instability there could be missed.", "The remaining notes are on the crystal's structure and ground state.", "The magnetic order is undecided, since the lowest states are too close to rank with confidence. Only some starts reach its moments, and DFT often gives such a metal moments that the real one lacks, so this one's may not be real."]}, "run_times": {"this_property": ["r²SCAN single point, 2 runs (6 atoms): 5 s (100 k-points) and 11 s (968 k-points) on 4 vCPUs (AMD EPYC).", "r²SCAN relaxation (6 atoms, 384 k-points, 6 steps): 15 s on 4 vCPUs (AMD EPYC).", "r²SCAN DFPT electron–phonon coupling with its ground state, Boltzmann resistivity and Eliashberg equations (6 atoms, 486 k-points, 18-point q-mesh, 9,216-point fine k- and q-mesh): 21 min on 60 vCPUs (Intel Xeon).", "Together these used 21 vCPU-hours."]}}